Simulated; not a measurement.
{"property": "core-level binding energies and their shifts (XPS)", "surface": "hydroxylated monoclinic HfO₂(-111), with 2.3 terminal OH and 2.3 bridging OH per nm²", "species": "What this step leaves on the surface.", "step": "Neutral ligand's displacement, on hydroxylated monoclinic HfO₂(-111), with 2.3 terminal OH and 2.3 bridging OH per nm²: a surface O displaces CO from Fe(CO)₅", "equation": "Fe(CO)₅ → Fe(CO)₄* + CO", "notation": "A star marks what is bound to the surface. CO is carbonyl.", "molecules": ["Fe(CO)₅, pentacarbonyliron", "CO, carbon monoxide"], "structure_from": "r²SCAN+rVV10 in our DFT code relaxed it, after a search with a learned potential. In that functional the step's energy is +0.22 eV, where a negative one is downhill. That doesn't show that the step occurs, and the product may have lower forms.", "series": ["Core levels after a step on several surfaces: a surface X displaces CO from Fe(CO)₅, changing the surface"], "slab": "The slab was cut from the bulk crystal, with 3 trilayers, of which the lowest is held. Water was split on it, at places that were sought with the learned potential PET-MAD and ranked in r²SCAN+rVV10. Its back has the same ending, which is held too. Here its cell has 82 O, 36 Hf, 12 H, Fe and 4 C in all, on 1.31 nm², which makes 0.76 of the added species per nm². A terminal OH can lean over to bridge two Hf at almost no change of energy, so an adsorbate can move it. On the like face of ZrO₂ every OH is bridging.", "definition": "A binding energy is the energy that takes one electron out of that atom's core shell, with the other electrons relaxed and the nuclei held, as in the main line of an X-ray photoelectron spectrum (XPS). It counts from the clean face's vacuum level, with the substrate's own lines held where they are on the clean face, as spectra are aligned in practice. A measured spectrum counts from the sample's Fermi level, and so lies several eV lower, so it's the distances between the lines here, the substrate's included, that compare with one. A shift is this line less the other, so that a positive one is a higher binding energy. Its initial-state part is the change in the depth of the shell's Kohn–Sham level without a hole, and its final-state part is the rest, which is negative where the hole is better screened. Satellites, multiplets and vibrations are left out.", "method": "Plane-wave PAW DFT in VASP 6.6.1, in r²SCAN, HSE06 and PBEsol, all on that one structure, with a cutoff of 450 eV, real-space projectors, Gaussian smearing of 0.05 eV, the Γ point, and the Coulomb kernel cut off across the vacuum. The PAW files are O, Hf_sv_GW, H, Fe_sv_GW and C. Each energy is the difference of two self-consistent total energies, with and without the hole (ΔSCF). The hole is spherical and has no spin, and the rest of the core is frozen. The runs have no spin. The electron leaves the slab. Our own classical correction turns the thin slab, with a hole in every cell, into a thick solid with one hole. It treats the hole as a charge in a layered dielectric (after Komsa and Pasquarello, Phys. Rev. Lett. 110, 095505, 2013), whose permittivity is the slab's own answer to a field in r²SCAN. With a hole the bands' fillings are held, with few or no empty bands, so VASP's warnings of too few bands and of their order are expected. The energy is minimised until a step gains under 3 meV, or for at most 16 steps (twice, if those still gain over 30), in PBEsol from the ground state's orbitals, and then in each other functional from the last one's. That aims at the state which grows out of the ground state, though where the hole pulls an empty level down, electrons can drift into it. Charges are Bader's, from critic2, and count the hole's own. They're only a rough guide to a shift, since a hole makes its atom's basin swell, and the border between two atoms of one element moves easily. So a species' gain of Bader electrons overstates what the hole draws from the slab, most of all where its atom is bonded to the surface. A bond here is a distance within about 0.4 Å of the sum of two covalent radii.", "scale": "The calculation gives only differences, so each functional is made to match one measured line of each element, which no shift depends on: Fe 2p3/2 at 706.8 eV from the Fermi level in LaFePO (as given by Kamihara et al., 2008), with HSE06 made to match r²SCAN on Fe(CO)5 gas instead; O 1s at 539.9 eV in H2O gas (as given by Ozaki et al., 2016); C 1s at 290.84 eV in CH4 gas (as given by Wang and Chong, 2025); Hf 4f7/2 at 14.2 eV from the Fermi level in hafnium (as given by the X-Ray Data Booklet), with HSE06 made to match r²SCAN on HfCl4 gas instead. ", "known_errors": "Our lab check was on OH, water and small molecules on oxides, half of them on TiO₂. r²SCAN missed 14 measured shifts between two lines of one element in one sample by 0.30 eV on average, or 11% of their mean size (HSE06 by 0.31 eV and PBEsol by 0.29 eV), and by 1.1 at most, and had the right sign in 14 of the 14 of 0.2 eV or more. It missed 4 distances between lines of unlike elements by 0.34 eV on average, or 0.16% (HSE06 by 0.26 eV and PBEsol by 0.53 eV), and by 0.5 at most. That met our own marks. It had no case like this one, with such a species on this sort of substrate, so these values' errors may be larger. A transition metal's own line in a compound is less sure: r²SCAN missed 6 measured shifts of Ti, Cr, Fe and Co between gases by 0.45 eV on average, or 18% (HSE06 by 0.30 eV). The scale of Fe and Hf is set in a metallic crystal, and carries over to other materials less well. On such scales r²SCAN's binding energies of gases were off from measurements by -0.1 to +0.1 eV for Sn, -1.2 to -0.3 eV for Ti, -1.1 to -0.3 eV for Cr, +0.3 to +0.4 eV for Fe and +0.2 to +0.9 eV for Co (at most 0.3%), and no other element was tested. A distance between such a line and another element's has that error too, and shifts between like compounds should be surer. On the molecules by which we chose the PAW files, r²SCAN's shifts differed on average from those of all-electron PySCF, whose whole core relaxes, by 0.02 eV for Fe (1%; 2 molecules; 0.02 eV in the final-state part alone), 0.03 eV for O (2%; 8 molecules; 0.05 eV in the final-state part alone), 0.05 eV for C (1%; 10 molecules; 0.03 eV in the final-state part alone) and 0.04 eV for Hf (2%; 3 molecules; 0.25 eV in the final-state part alone). In tests on a few insulators and semiconductors, a line moved by 0.03 eV on average and 0.16 at most with the holes twice as far apart, at the same coverage (21 holes, in PBEsol); by 0.03 eV on average and 0.10 at most with a thicker slab (9 holes, in PBEsol); by 0.01 eV on average and 0.08 at most with a finer k-mesh (15 holes, in PBEsol); by 0.03 eV on average and 0.13 at most with a cutoff of 600 eV and exact projectors (9 holes, in r²SCAN). Between our thin slabs of one compound, the distance of the substrate's own lines from each other varies by up to about 0.4 eV (0.7 in SrTiO₃). No shift of a surface species from a free molecule was checked against measurements, and such a one also has the error of the face's vacuum level. The lines are for this coverage, and include the field of the species in the other cells. In three PBEsol tests outside metals, a quarter of the coverage moved a line by 0.14 to 0.37 eV, or 14 to 27% of the species' change to the vacuum level. A line also depends on its structure: bonds 0.02 Å shorter moved one molecule's Hf 4f by 0.22 eV.", "substrate": {"about": "Its own lines are of a hole on one atom near the clean slab's middle, which is only 5 Å under its outermost atoms, moved by their initial-state shifts to the mean of that element's atoms there.", "binding_energy_eV": {"Hf 4f7/2": {"r²SCAN": 21.33, "HSE06": 21.31, "PBEsol": 20.97}, "O 1s": {"r²SCAN": 535.2, "HSE06": 535.2, "PBEsol": 535.35}}, "standard_deviation_of_those_atoms'_levels_in_r²SCAN_eV": {"Hf": 0.05, "O": 0.21}, "electronic_permittivity_in_the_slab's_middle_in_r²SCAN": 4.5, "change_of_the_vacuum_level_from_the_clean_face's_in_r²SCAN_eV": 0.24}, "lines": [{"line": "Fe 2p3/2", "atom": "Fe1", "which_is": "Fe in C4FeO4, bonded to 4 C, and to O of the surface", "atoms_like_it_with_itself": 1, "bond_lengths_ang": {"C": [1.75, 1.75, 1.76, 1.81], "surface O": [2.06]}, "height_over_the_clean_face's_outermost_heavy_atom_ang": 1.6, "doubt": "Its energy was slow to settle, probably as electrons drifted into a level that the hole pulls down. So every functional's value may include some or all of that transfer, and a measured line may be split, or lie higher. ", "binding_energy_eV": {"r²SCAN": 714.61, "HSE06": 714.74, "PBEsol": 714.43}, "shifts": [{"from": "free Fe(CO)5's Fe bonded to 5 C", "eV": {"r²SCAN": -1.6, "HSE06": -1.46, "PBEsol": -1.64}, "initial-state_part_in_r²SCAN_eV": -0.51, "final-state_part_in_r²SCAN_eV": -1.09}], "in_r²SCAN": {"bader_charge_without_and_with_the_hole_e": [0.84, 0.78], "species'_gain_of_bader_electrons_with_the_hole": 0.21, "correction_for_the_hole's_images_already_included_eV": 2.83}}, {"line": "O 1s", "atom": "O2", "which_is": "O in C4FeO4, bonded to C, and to Hf of the surface", "atoms_like_it_with_itself": 2, "bond_lengths_ang": {"C": [1.17], "surface Hf": [2.44]}, "height_over_the_clean_face's_outermost_heavy_atom_ang": 0.8, "doubt": "Its energy was slow to settle, probably as electrons drifted into a level that the hole pulls down. So every functional's value may include some or all of that transfer, and a measured line may be split, or lie higher. ", "binding_energy_eV": {"r²SCAN": 538.61, "HSE06": 538.67, "PBEsol": 538.54}, "shifts": [{"from": "the substrate's own line", "eV": {"r²SCAN": 3.4, "HSE06": 3.47, "PBEsol": 3.19}, "initial-state_part_in_r²SCAN_eV": 2.75, "final-state_part_in_r²SCAN_eV": 0.65}, {"from": "free Fe(CO)5's O bonded to C (the mean of 5 such atoms, at 540.09 eV in r²SCAN, which lie from 539.90 to 540.36)", "eV": {"r²SCAN": -1.48, "HSE06": -1.39, "PBEsol": -1.55}, "initial-state_part_in_r²SCAN_eV": -0.14, "final-state_part_in_r²SCAN_eV": -1.34}], "in_r²SCAN": {"bader_charge_without_and_with_the_hole_e": [-1.22, -0.74], "species'_gain_of_bader_electrons_with_the_hole": 0.18, "correction_for_the_hole's_images_already_included_eV": 2.76}}, {"line": "C 1s", "atom": "C3", "which_is": "C in C4FeO4, bonded to O and Fe", "atoms_like_it_with_itself": 4, "bond_lengths_ang": {"O": [1.17], "Fe": [1.76]}, "height_over_the_clean_face's_outermost_heavy_atom_ang": 1.1, "doubt": "Its energy was slow to settle, probably as electrons drifted into a level that the hole pulls down. So every functional's value may include some or all of that transfer, and a measured line may be split, or lie higher. ", "binding_energy_eV": {"r²SCAN": 292.18, "HSE06": 292.54, "PBEsol": 292.11}, "shifts": [{"from": "free Fe(CO)5's C bonded to O and Fe (the mean of 5 such atoms, at 293.97 eV in r²SCAN, which lie from 293.77 to 294.26)", "eV": {"r²SCAN": -1.79, "HSE06": -1.74, "PBEsol": -1.86}, "initial-state_part_in_r²SCAN_eV": -0.3, "final-state_part_in_r²SCAN_eV": -1.49}], "in_r²SCAN": {"bader_charge_without_and_with_the_hole_e": [0.86, 0.3], "species'_gain_of_bader_electrons_with_the_hole": 0.2, "range_of_the_like_atoms'_initial-state_shifts_from_this_one_eV": [-0.35, 0.03], "correction_for_the_hole's_images_already_included_eV": 2.8}}, {"line": "O 1s", "atom": "O4", "which_is": "O in C4FeO4, bonded to C", "atoms_like_it_with_itself": 2, "bond_lengths_ang": {"C": [1.14]}, "height_over_the_clean_face's_outermost_heavy_atom_ang": 3.5, "doubt": "Its energy was slow to settle, probably as electrons drifted into a level that the hole pulls down. So every functional's value may include some or all of that transfer, and a measured line may be split, or lie higher. ", "binding_energy_eV": {"r²SCAN": 538.65, "HSE06": 538.81, "PBEsol": 538.56}, "shifts": [{"from": "the substrate's own line", "eV": {"r²SCAN": 3.45, "HSE06": 3.62, "PBEsol": 3.21}, "initial-state_part_in_r²SCAN_eV": 2.49, "final-state_part_in_r²SCAN_eV": 0.96}, {"from": "free Fe(CO)5's O bonded to C (the mean of 5 such atoms, at 540.09 eV in r²SCAN, which lie from 539.90 to 540.36)", "eV": {"r²SCAN": -1.44, "HSE06": -1.25, "PBEsol": -1.53}, "initial-state_part_in_r²SCAN_eV": -0.4, "final-state_part_in_r²SCAN_eV": -1.04}], "in_r²SCAN": {"bader_charge_without_and_with_the_hole_e": [-1.14, -0.67], "species'_gain_of_bader_electrons_with_the_hole": 0.17, "correction_for_the_hole's_images_already_included_eV": 2.92}}, {"line": "O 1s", "atom": "O5", "which_is": "surface O bonded to H and Hf, and to Fe of the species", "atoms_like_it_with_itself": 1, "bond_lengths_ang": {"H": [0.97], "Hf": [2.21], "species Fe": [2.06]}, "hydrogen_bonds": ["accepted from O, 1.81 Å from the H"], "height_over_the_clean_face's_outermost_heavy_atom_ang": 0.1, "doubt": "Its energy was slow to settle, probably as electrons drifted into a level that the hole pulls down. So every functional's value may include some or all of that transfer, and a measured line may be split, or lie higher. ", "binding_energy_eV": {"r²SCAN": 536.7, "HSE06": 536.6, "PBEsol": 536.83}, "shifts": [{"from": "the substrate's own line", "eV": {"r²SCAN": 1.49, "HSE06": 1.41, "PBEsol": 1.48}, "initial-state_part_in_r²SCAN_eV": 0.83, "final-state_part_in_r²SCAN_eV": 0.66}], "in_r²SCAN": {"bader_charge_without_and_with_the_hole_e": [-1.25, -0.83], "correction_for_the_hole's_images_already_included_eV": 2.62}}, {"line": "Hf 4f7/2", "atom": "Hf6", "which_is": "surface Hf bonded to 6 O, and to O of the species", "atoms_like_it_with_itself": 2, "bond_lengths_ang": {"O": [2.01, 2.12, 2.12, 2.15, 2.15, 2.24], "species O": [2.45]}, "height_over_the_clean_face's_outermost_heavy_atom_ang": -1.9, "doubt": "Its energy was slow to settle, probably as electrons drifted into a level that the hole pulls down. So every functional's value may include some or all of that transfer, and a measured line may be split, or lie higher. ", "binding_energy_eV": {"r²SCAN": 21.52, "HSE06": 21.51, "PBEsol": 21.14}, "shifts": [{"from": "the substrate's own line", "eV": {"r²SCAN": 0.19, "HSE06": 0.2, "PBEsol": 0.17}, "initial-state_part_in_r²SCAN_eV": 0.14, "final-state_part_in_r²SCAN_eV": 0.05}], "in_r²SCAN": {"bader_charge_without_and_with_the_hole_e": [2.65, 2.79], "range_of_the_like_atoms'_initial-state_shifts_from_this_one_eV": [0.0, 0.1], "correction_for_the_hole's_images_already_included_eV": 2.37}}], "agreement_of_the_functionals": {"shifts_whose_sign_they_agree_on": 8, "shifts_whose_sign_they_disagree_on": 0, "their_mean_span": "0.19 eV, or 10% of the shifts' mean size"}, "clean_face's_top_atoms'_binding_energies_in_r²SCAN_eV": ["O bonded to H and Hf, 0.0 Å deep: 535.96", "Hf bonded to 7 O, 1.9 Å deep: 21.28", "Hf bonded to 7 O, 2.2 Å deep: 21.59", "O bonded to H and 2 Hf, 0.6 Å deep: 536.22", "O bonded to 3 Hf, 1.3 Å deep: 534.75", "O bonded to 3 Hf, 1.2 Å deep: 535.15", "Hf bonded to 6 O, 1.9 Å deep: 21.52", "O bonded to 4 Hf, 2.8 Å deep: 535.51", "O bonded to 3 Hf, 2.0 Å deep: 534.75", "O bonded to 3 Hf, 1.7 Å deep: 535.11", "O bonded to 3 Hf, 3.2 Å deep: 535.19"], "structure": {"about": "In Å, with z along the outward normal. The atoms with lines are numbered, and the rest of the species and the slab's nearest atoms follow.", "cell_ang": [[11.87, 0.0, 0.0], [-4.945, 11.033, 0.0], [0.0, 0.0, 25.0]], "atoms": ["Fe1 0.00 0.00 0.00", "O2 2.62 0.97 -0.88", "C3 1.57 0.60 -0.51", "O4 -0.03 -2.25 1.91", "O5 0.09 -1.35 -1.55", "Hf6 -2.94 0.67 -3.49", "C -1.58 0.47 -0.61", "O -2.62 0.73 -1.06", "C -0.01 -1.38 1.17", "C -0.08 1.21 1.27", "O -0.13 2.01 2.08", "H 1.00 -1.64 -1.44", "H -0.89 -2.85 -1.82", "O -2.87 0.41 -5.48", "O -0.89 1.22 -3.42", "O -4.17 -0.93 -2.83", "O -1.79 -1.15 -3.48", "O -3.35 2.72 -3.01", "Hf 0.19 -0.61 -3.63", "O -4.99 1.11 -4.27", "Hf 3.20 0.95 -3.24", "O 2.23 -1.03 -2.99", "O 2.10 2.85 -2.83", "O -1.41 -3.56 -2.26", "H -4.88 2.42 -1.09", "O -6.94 0.14 -2.29", "H -6.44 0.87 -1.85", "O 0.60 -2.58 -4.29", "Hf -4.65 1.24 -6.36", "Hf -5.96 -0.88 -3.87", "Hf -3.08 -2.76 -3.33", "Hf -5.43 3.06 -3.56", "O -5.67 2.46 -1.63"]}, "run_times": ["the ground state of a slab in VASP, in PBEsol and then r²SCAN and then HSE06, with its answer to a field (135 atoms): 7,576 s on 16 vCPUs (Intel Xeon).", "a core hole of a slab in VASP, in PBEsol and then r²SCAN and then HSE06, 6 runs (135 atoms): 3,981 to 7,346 s each on 16 vCPUs (AMD EPYC, Intel Xeon)."]}